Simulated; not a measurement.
{"formula": "C14H13AgN2O10", "space_group": "P-1", "property": "refractive index and optical absorption", "method": {"name": "r²SCAN+rVV10 by independent particles, moved to HSE06's gap, without excitons, local fields, phonons or spin–orbit coupling", "program": "dft", "known_error": "In our tests on 54 crystals with direct gaps over 1.2 eV, it missed the refractive index measured below the gap by 3% on average, while Abbe numbers were about a quarter too high, and absorption near the edge was often only half the measured."}, "notes": ["Local fields would lower the index and the absorption most for light polarised perpendicular to its chains.", "The onsets share the error of HSE06's gap. In our tests on 80 compounds of Cu or Ag, HSE06 missed the measured gap by 0.35 eV on average, and was usually too narrow.", "Coordinates of k are in the reciprocal axes of the conventional cell.", "The remaining notes are on the crystal's structure and ground state.", "r²SCAN+rVV10 puts Cu's and Ag's filled d levels too high, so such a compound's gap is typically 0.6 to 1.1 eV too narrow, and can close."], "caution": "The crystal's structure or ground state is in some doubt; see the notes after the results.", "values": {"refractive_index_at_long_wavelengths": 1.75, "electronic_permittivity": 3.05, "refractive_index_at_589_nm": 1.79, "refractive_index_at_589_nm_by_polarisation": {"at 29° from a": 1.64, "at 20° from b": 1.78, "at 18° from c": 1.93}, "birefringence_at_long_wavelengths": 0.255, "birefringence_at_589_nm": 0.284, "abbe_number": 25, "onset_of_direct_absorption_at_1_per_μm_eV": 3.6, "onset_above_band_gap_eV": 0.04, "onset_of_direct_absorption_at_10_per_μm_eV": 4.59, "direct_absorption_at_589_nm_per_μm": 0, "efficiency_of_an_ideal_solar_cell_0.5_μm_thick_by_direct_absorption_percent": 0.7}, "structure": {"cell": {"a": 6.496, "b": 8.171, "c": 15.028, "alpha": 95.62, "beta": 101.7, "gamma": 101.66}, "sites": [["Ag", "2i", 0.0384, 0.3491, 0.751], ["C", "2i", 0.0653, 0.7352, 0.5571], ["C", "2i", 0.0764, 0.6997, 0.466], ["C", "2i", 0.0874, 0.2203, 0.9457], ["C", "2i", 0.0953, 0.1894, 0.4225], ["C", "2i", 0.1895, 0.4063, 0.9671], ["C", "2i", 0.2097, 0.1817, 0.5835], ["C", "2i", 0.2357, 0.147, 0.4944], ["C", "2i", 0.2334, 0.7615, 0.8377], ["C", "2i", 0.248, 0.614, 0.4438], ["C", "2i", 0.2543, 0.6635, 0.9167], ["C", "2i", 0.2828, 0.4786, 0.0577], ["C", "2i", 0.3395, 0.1166, 0.6604], ["C", "2i", 0.3479, 0.7461, 0.0057], ["C", "2i", 0.3641, 0.6515, 0.0774], ["O", "2i", 0.0164, 0.8414, 0.1332], ["O", "2i", 0.1116, 0.1406, 0.0149], ["O", "2i", 0.1513, 0.6963, 0.7586], ["O", "2i", 0.2651, 0.5881, 0.3632], ["O", "2i", 0.2984, 0.1253, 0.7371], ["O", "2i", 0.3028, 0.0881, 0.2489], ["O", "2i", 0.3134, 0.9247, 0.8635], ["O", "2i", 0.3657, 0.5749, 0.514], ["O", "2i", 0.4651, 0.4169, 0.2601], ["O", "2i", 0.4859, 0.0458, 0.637], ["N", "2i", 0.059, 0.2602, 0.6037], ["N", "2i", 0.1769, 0.4961, 0.8972], ["H", "1a", 0, 0, 0], ["H", "1h", 0.5, 0.5, 0.5], ["H", "2i", 0.1096, 0.1629, 0.3523], ["H", "2i", 0.181, 0.7027, 0.6107], ["H", "2i", 0.2019, 0.0243, 0.1932], ["H", "2i", 0.2904, 0.4005, 0.1116], ["H", "2i", 0.3024, 0.988, 0.8097], ["H", "2i", 0.3614, 0.085, 0.482], ["H", "2i", 0.3547, 0.2086, 0.2443], ["H", "2i", 0.4093, 0.4776, 0.3063], ["H", "2i", 0.4049, 0.8818, 0.0179], ["H", "2i", 0.4379, 0.7111, 0.1474], ["H", "2i", 0.381, 0.5661, 0.7166], ["H", "2i", 0.4296, 1.0071, 0.3094]], "relaxed_in": "r²SCAN+rVV10", "starting_structure": "a measured one from the Crystallography Open Database"}, "ground_state": {"method": "r²SCAN+rVV10", "program": "dft", "energy_above_hull_meV_per_atom": 177, "magnetic_order": "none"}, "notes_on_the_results": {"notes": ["Every transition is moved up by 1.28 eV, which makes the least direct gap 3.56 eV, as in HSE06. That is also its band gap.", "The transition across r²SCAN+rVV10's least direct gap, at the zone-boundary point k = (0.5, −0.5, 0), is forbidden or nearly so: its Kane energy 2|p|²/m is under 0.01 eV. The first transition at that point whose mean Kane energy is 1 eV or more lies 1.76 eV higher.", "Some polarisation reaches 1 per μm at 3.57 eV, and each has done so by 4.36 eV. But they don't all reach it at once until 4.54 eV.", "Up to 11 eV, the mean ε₂, smoothed by 0.1 eV, has peaks of 0.66 at 4.9 eV, 4.6 at 5.9 eV, 2.9 at 6.7 eV and 1.9 at 8.6 eV.", "The remaining notes are on the crystal's structure and ground state.", "Its volume ends 7% smaller and its cell's a ends 6% shorter than in the measured structure from which it began. The calculation leaves out thermal and zero-point expansion."]}, "run_times": {"this_property": ["HSE06 single point with band energies (80 atoms, 12 k-points, bands at 6 k-points): 48 s on 32 vCPUs (AMD EPYC).", "r²SCAN+rVV10 single point with independent-particle optics (80 atoms, 24 k-points, 12-point k-mesh for the optics, 345 bands, k·p interpolation between the k-points): 77 s on 16 vCPUs (AMD EPYC).", "r²SCAN+rVV10 single point with independent-particle optics (80 atoms, 24 k-points, 1 k-point for the optics, 102 empty bands): 28 s on 16 vCPUs (AMD EPYC).", "Together these used 54 vCPU-minutes."]}}